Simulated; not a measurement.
{"formula": "La2Cu3InSn4", "space_group": "P-4m2", "property": "Mössbauer parameters", "of": {"nucleus": "119Sn"}, "method": {"name": "r²SCAN", "program": "dft", "known_error": "In our tests its isomer shifts missed 27 measured ones by 0.12 mm/s on average, and its splittings were typically a quarter off, and too large for tin(II)."}, "notes": ["The parameters are for atoms at rest. Velocities are for the γ ray of 23.87 keV. The splitting has the sign of eQVzz, for the excited level's tabulated quadrupole moment Q of −132 mb (Stone, IAEA, INDC(NDS)-0833, 2021). A site's number counts its element's sites in the structure's order.", "The isomer shift is against CaSnO₃ or SnO₂, from the density at the nucleus by a straight line that is fitted to the measured shifts of 27 sites. How well it ranks similar crystals hasn't been tested.", "Spin–orbit coupling is left out, which can move the gradients at and beside In and Sn. In our tests it moved some heavy elements' by next to nothing, and Bi's in Bi₂Se₃ by over half.", "Where the asymmetry is near 1, the signs and Vzz's axis say little."], "values": {"sites": {"Sn1": {"isomer_shift_mm_per_s": 1.93, "quadrupole_splitting_mm_per_s": 1.48, "Vzz_1e21_V_per_m2": -17.8, "asymmetry": 0, "Vzz_axis": "along c"}, "Sn2": {"isomer_shift_mm_per_s": 1.95, "quadrupole_splitting_mm_per_s": 1.64, "Vzz_1e21_V_per_m2": -19.7, "asymmetry": 0, "Vzz_axis": "along c"}, "Sn3": {"isomer_shift_mm_per_s": 1.75, "quadrupole_splitting_mm_per_s": 0.49, "Vzz_1e21_V_per_m2": 5.17, "asymmetry": 0.99}}, "mean_isomer_shift_mm_per_s": 1.85}, "structure": {"cell": {"a": 4.527, "c": 11.189}, "sites": [["La", "2g", 0, 0.5, 0.2589], ["Cu", "1a", 0, 0, 0], ["Cu", "2g", 0, 0.5, 0.6247], ["In", "1b", 0.5, 0.5, 0], ["Sn", "1c", 0.5, 0.5, 0.5], ["Sn", "1d", 0, 0, 0.5], ["Sn", "2g", 0, 0.5, 0.8499]], "relaxed_in": "r²SCAN", "starting_structure": "a calculated one from the Alexandria database"}, "ground_state": {"method": "r²SCAN", "program": "dft", "energy_above_hull_meV_per_atom": 35, "magnetic_order": "none"}, "notes_on_the_results": {"notes": ["At Sn3 the asymmetry is so near 1 that the quadrupole splitting and Vzz have no sign.", "By Löwdin's projections, Sn1's valence shell holds 1.46 s and 3.00 p electrons, of which the p orbital along the axis of Vzz holds 1.18 electrons, and the two across it 0.91 each on average; Sn2's valence shell holds 1.46 s and 2.99 p electrons, of which the p orbital along the axis of Vzz holds 1.19 electrons, and the two across it 0.90 each on average; Sn3's valence shell holds 1.32 s and 3.16 p electrons, of which the p orbital along the axis of Vzz holds 0.94 electrons, and the two across it 1.11 each on average. These counts move charge from anions to cations, so they compare only between sites with like neighbours, and to about 0.03 electron. In our tests such counts followed large changes of a gradient, but not always those of about 10%. In a few test crystals an s electron was worth about +3.6 mm/s of shift, and a p electron −0.4."]}, "run_times": {"this_property": ["r²SCAN single point with electric field gradients (10 atoms, 1,620 k-points): 32 s on 16 vCPUs (AMD EPYC).", "r²SCAN single point with electric field gradients (10 atoms, 784 k-points): 67 s on 4 vCPUs (AMD EPYC).", "r²SCAN single point (10 atoms, 384 k-points): 49 s on 4 vCPUs (AMD EPYC).", "Together these used 16 vCPU-minutes."]}}